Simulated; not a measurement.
{"formula": "GeSi3", "space_group": "P-4m2", "property": "a dopant's or impurity's charge states, levels and formation energy", "of": {"defect": "interstitial K"}, "series": ["Guests between the atoms in GeSi3 (P-4m2)", "K between the atoms in different crystals"], "results": {"r²SCAN": {"method": {"name": "r²SCAN supercell at one k-point, searched from several starting structures in PBEsol, corrected for its size, and set against HSE06's band edges, with the energies of the states that are stable or nearly so from a larger supercell of 96 atoms at four k-points", "program": "VASP 6.6.1 for the supercells and the alignment of the band edges, and our DFT code for the host's permittivities, gap in HSE06 and competing phases, with our own scripts for the search, the relaxations and the size correction", "known_error": "As it's run here, against 10 measured levels of interstitials (all in Si or Ge), this method was 0.08 eV off on average, or 7% of the gap (18% at worst), where guessing mid-gap is 27% off. Any that it didn't find in the gap (2) count as at its edge. That passed our mark. For impurities of all sorts it missed our pass mark in Ge, since it lacked over a fifth of the levels and it often mistook the change from one guest to another: 29 levels were 24% of the gap off on average, and mostly too high. The tests of the method as it's run here weren't blind: the calculation, and our rules for which values count, were refined after results on those cases had been seen, though nothing was fitted to them. Formation energies were checked only for 8 interstitial 3d metals in Si, and were 0.43 eV (16%) from measured ones on average, and mostly too low.", "formation_energies": "They are VASP's, all raised by 0.02 eV, which is our DFT code's difference from it on single points at a charge of +1, each with its own elements. That is because VASP's PAW files here are lighter."}, "values": {"host_band_gap_in_HSE06_eV": 0.92, "stable_charges": [1, 0], "transition_levels": [{"charges": "+1/0", "rests_on": "a hydrogen-like model with r²SCAN's band mass", "above_valence_band_eV": 0.9, "below_conduction_band_eV": 0.03, "kind": "shallow donor"}], "formation_energy_with_fermi_level_at_valence_band_top_eV": {"+1": 3.98, "0": 4.87}, "formation_energy_with_fermi_level_in_mid_gap_eV": 4.44, "growth_for_these_energies": {"favours_the_defect": "most", "chemical_potentials_from_elements_at_0_K_eV": {"K": -0.58}, "in_equilibrium_with": ["the phases into which the crystal would decompose, in its place", "elemental Ge", "solid KGe from the Materials Project"]}}, "bader_charges": {"method": "Bader's partition of r²SCAN's density in our DFT code, on VASP's structures and spins, in units of e. They are usually much smaller than formal charges.", "doubt": "For this defect, or for many in silicon, our DFT code warned of the partition, or left some electrons in basins without a nucleus. So all these charges may be far off.", "by_the_cell's_charge": {"+1": {"guest": 0.53, "nearest_neighbours": [{"element": "Ge", "count": 4, "mean_charge": -0.36, "in_the_perfect_crystal": -0.37}, {"element": "Si", "count": 6, "mean_charge": -0.17, "in_the_perfect_crystal": 0.12}]}}}, "second_code": {"method": "Our DFT code repeated the stable states in r²SCAN as single points on VASP's structures and spins, with its own PAW files and its own energies of the elements. It then searched each for a lower electronic state, with the spin free and the atoms held. The structures, the band edges, any change in a larger supercell and any hydrogen-like estimate are taken from the first calculation, so those aren't checked.", "formation_energy_from_the_elements_in_mid_gap": {"VASP_eV": 3.84, "dft_eV": 3.86, "difference_as_percent": 0.5}, "search_by_charge": {"+1": "It found no state more than 0.05 eV lower."}}}, "HSE06": {"method": {"name": "HSE06 supercell at one k-point, with the atoms relaxed from where r²SCAN left them after a search in PBEsol, and corrected for its size, with r²SCAN's changes of energy in a larger supercell of 96 atoms at four k-points", "program": "Our DFT code, after the semilocal runs in VASP 6.6.1, with our own scripts for the search, the relaxations and the size correction", "known_error": "As it's run here, against 9 measured levels of interstitials (all in Si or Ge), this method was 0.13 eV off on average, or 12% of the gap (28% at worst), where guessing mid-gap is 26% off. Any that it didn't find in the gap (2) count as at its edge. That missed our pass mark, since it lacked over a fifth of the levels. It gave no value for 1 more. For impurities of all sorts it missed our pass mark in Ge, since it lacked over a fifth of the levels and it often mistook the change from one guest to another: 30 levels were 24% of the gap off on average, and mostly too high. The tests of the method as it's run here weren't blind: the calculation, and our rules for which values count, were refined after results on those cases had been seen, though nothing was fitted to them."}, "values": {"host_band_gap_eV": 0.91, "stable_charges": [1, 0], "transition_levels": [{"charges": "+1/0", "rests_on": "a hydrogen-like model with r²SCAN's band mass", "above_valence_band_eV": 0.88, "below_conduction_band_eV": 0.03, "kind": "shallow donor"}]}}, "DD-RSH-CAM": {"method": {"name": "DD-RSH-CAM supercell at one k-point, with the atoms relaxed from where r²SCAN left them after a search in PBEsol, and corrected for its size, with r²SCAN's changes of energy in a larger supercell of 96 atoms at four k-points", "program": "Our DFT code, after the semilocal runs in VASP 6.6.1, with our own scripts for the search, the relaxations and the size correction", "known_error": "As it's run here, against 9 measured levels of interstitials (all in Si or Ge), this method was 0.23 eV off on average, or 20% of the gap (54% at worst), and mostly too high, where guessing mid-gap is 26% off. Any that it didn't find in the gap (2) count as at its edge. That missed our pass mark, since it lacked over a fifth of the levels. It gave no value for 1 more. For impurities of all sorts it missed our pass mark in Ge, since it lacked over a fifth of the levels and it often mistook the change from one guest to another: 30 levels were 23% of the gap off on average, and mostly too high. The tests of the method as it's run here weren't blind: the calculation, and our rules for which values count, were refined after results on those cases had been seen, though nothing was fitted to them."}, "values": {"host_band_gap_eV": 0.86, "stable_charges": [1, 0], "transition_levels": [{"charges": "+1/0", "rests_on": "a hydrogen-like model with r²SCAN's band mass", "above_valence_band_eV": 0.83, "below_conduction_band_eV": 0.03, "kind": "shallow donor"}]}}}, "agreement": "The functionals r²SCAN, HSE06 and DD-RSH-CAM agree that this defect can turn positive (a donor level), and that it is stable at a charge of +1 and 0. A level counts here however deep it is, and needn't dope the crystal. The one level that can be compared is (+1/0): r²SCAN, HSE06 and DD-RSH-CAM make it shallow by the same hydrogen-like model, and differ by 1% of the gap. These results aren't independent: the hybrids start from r²SCAN's structures and spins, or from each other's, and try no other charge, and r²SCAN takes HSE06's band edges.", "formation_energy_from_the_elements_in_mid_gap": {"about": "The guest comes from its element at 0 K, and any atom that it replaces returns to its own, so no compound limits their chemical potentials. The Fermi level is in the middle of HSE06's gap, and each method has its own lowest charge there. The elements have r²SCAN's structures and magnetic orders in each method, but for weak moments and moves worth under 0.05 eV, and any change that r²SCAN found in a larger supercell is added in each. Unless it's noted otherwise, the r²SCAN and rev-vdW-DF2 values are VASP's, shifted by our DFT code's difference from it on single points in r²SCAN. The HSE06 value comes from the same code and supercells as its levels, with no dispersion forces. The rev-vdW-DF2 value comes from single points in VASP on r²SCAN's structures and spins, at each charge within 0.5 eV of the lowest in r²SCAN. HSE06's and rev-vdW-DF2's formation energies haven't been checked against measurements.", "r²SCAN": {"program": "VASP, shifted towards our DFT code", "charge": 1, "energy_eV": 3.86}, "HSE06": {"program": "our DFT code", "charge": 1, "energy_eV": 3.96, "by_charge_with_fermi_level_at_valence_band_top_eV": {"+1": 3.5}}, "rev-vdW-DF2": {"program": "VASP, shifted towards our DFT code", "charge": 1, "energy_eV": 3.55}, "agreement": {"on_the_sign": "they agree", "spread_eV": 0.41, "spread_as_percent_of_the_mean_size": 11}}, "explaining_quantities": {"about": "These are for the first supercell, and the charges that came out stable, except those whose energy is only an estimate. Each functional relaxes from the last one's structure, and stops once it's predicted to gain under 8 meV more (16 in r²SCAN, after its first step), so distances may be a few hundredths of an Å off its own minimum, or still the last one's. One k-point can split bonds that should be equal, by as much as 6% for a soft centre in a narrow gap, and so a splitting of that size doesn't show a real distortion. A guest's move off its site may be false too. Orbitals are Kohn–Sham ones at the supercell's one k-point, which misses the band edges, and count from that functional's own valence-band top with no correction for the cell's charge, so they aren't transition levels. The nearest atoms needn't all be bonded.", "host_band_edges_on_r²SCAN's_structure_with_the_mean_potentials_aligned": {"r²SCAN": {"valence_band_top_eV": 0.0, "conduction_band_bottom_eV": 0.57}, "HSE06": {"valence_band_top_eV": -0.23, "conduction_band_bottom_eV": 0.69}}, "host_static_permittivity_in_r²SCAN_principal_values": [12.4, 12.4, 12.4], "r²SCAN": {"moments_and_shares": "within VASP's atomic spheres", "by_charge": {"+1": {"no_atom_moved_in_this_functional": true, "nearest_atoms_Å": {"Si": [2.6, 2.6, 2.61, 2.62, 2.84, 2.86], "Ge": [2.83, 2.84, 2.84, 2.85]}, "largest_move_of_a_host_atom_Å": 0.21, "the_cell's_moment_μB": 0, "highest_filled_orbital": {"eV": -0.29, "percent_on_the_guest": 1}, "lowest_empty_orbital": {"eV": 1.0, "percent_on_the_guest": 4}}}}, "HSE06": {"moments_and_shares": "Hirshfeld's and Voronoi's, in our DFT code", "by_charge": {"+1": {"nearest_atoms_Å": {"Si": [2.59, 2.59, 2.59, 2.61, 2.85, 2.86], "Ge": [2.84, 2.84, 2.85, 2.86]}, "largest_move_of_a_host_atom_Å": 0.2, "the_cell's_moment_μB": 0, "highest_filled_orbital": {"eV": -0.33, "percent_on_the_guest": 1}, "lowest_empty_orbital": {"eV": 1.38, "percent_on_the_guest": 1}}}}, "DD-RSH-CAM": {"moments_and_shares": "Hirshfeld's and Voronoi's, in our DFT code", "by_charge": {"+1": {"no_atom_moved_in_this_functional": true, "nearest_atoms_Å": {"Si": [2.6, 2.6, 2.61, 2.62, 2.84, 2.86], "Ge": [2.83, 2.84, 2.84, 2.85]}, "largest_move_of_a_host_atom_Å": 0.21, "the_cell's_moment_μB": 0, "highest_filled_orbital": {"eV": -0.32, "percent_on_the_guest": 1}, "lowest_empty_orbital": {"eV": 1.31, "percent_on_the_guest": 2}}}}}, "structure": {"host": {"relaxed_in": "r²SCAN", "relaxed_by": "our DFT code", "cell": {"a": 3.886, "c": 5.493}, "sites": [["Ge", "1a", 0, 0, 0], ["Si", "1c", 0.5, 0.5, 0.5], ["Si", "2g", 0, 0.5, 0.2549]], "starting_structure": "an ordered model of a disordered alloy, made by putting other elements into a structure from the Materials Project or the Crystallography Open Database and relaxing it with the learned potential PET-OMat"}, "defect_in_r²SCAN": {"supercell_vectors_Å": [[-3.886, -7.771, -5.493], [3.886, -7.771, 5.493], [-7.771, 3.886, 5.493]], "the_16_nearest_atoms_from_the_guest_by_charge_Å": {"+1": [["Si", 0.01, 2.1, -1.53], ["Si", 0.0, -2.11, -1.52], ["Si", -2.11, -0.01, 1.53], ["Si", 2.11, 0.0, 1.54], ["Ge", 2.0, -2.0, 0.02], ["Ge", 2.01, 2.0, -0.01], ["Si", 0.0, -0.01, -2.84], ["Ge", -2.02, 2.0, 0.01], ["Ge", -2.01, -2.02, 0.01], ["Si", 0.01, 0.0, 2.86], ["Si", -1.97, -0.02, -4.1], ["Si", 1.96, -0.01, -4.11], ["Si", 1.93, 3.89, 1.4], ["Si", 0.03, 1.96, 4.12], ["Si", 0.02, -1.96, 4.12], ["Si", 3.92, -1.93, -1.38]]}}}, "notes": {"on all the methods": ["Charges from +1 to −1 were calculated, in a supercell of 48 atoms whose images lie 10.3 Å apart. There, at one mean-value k-point, away from Γ, VASP relaxed 35 defect structures with PBEsol, and then, with r²SCAN, the best at each charge that the defect held. A relaxation stops, often at its first step in the second functional, once it is predicted to gain under 4 meV more in the first or 8 meV in the second (16 after its first step), and that gain is counted. One that runs out of steps may have up to 50 meV left. The size correction (after Kumagai and Oba) uses a static permittivity of 12.4. Of the structures in PBEsol, 24 began from random places, at charges of +1 and 0, and eleven of these came to no usable end. Where PBEsol left other forms near the best there, the lowest few were relaxed in r²SCAN too. That stage found no clearly lower state that is counted.", "Only its likeliest places and some random ones were calculated, so a lower one may have been missed.", "A guest that takes a host atom's site, and leaves that atom between the others, can count as this defect too, but the search often misses such forms. The values aren't compared with those of the two as separate defects, which may cost less.", "Only the nearest neighbours are listed, so longer bonds may be left out.", "Every value leaves out spin–orbit coupling, which in r²SCAN narrows the host's gap by 0.04 eV (7%).", "The host was relaxed with its symmetry kept. On a coarser k-mesh that both codes took, VASP's gap with the supercell's PAW files differs from our DFT code's in HSE06 by +0.010 eV (+1.1%), and in DD-RSH-CAM by +0.031 eV (+3.5%).", "DD-RSH-CAM's share of exact exchange comes from the electronic permittivity in r²SCAN, and wasn't made self-consistent. Fitted to the screening in the random-phase approximation on r²SCAN's bands, its inverse range is 1.23 Å⁻¹.", "The search can still miss a lower structure. In 91 settled defects of a random sample, twelve further random starting structures at each charge that they held lowered the least energy at some Fermi level by over 0.1 eV in 11, in r²SCAN's first supercell. The median of those falls was 0.4 eV (17% of the gap), and the largest 1.9 eV. Counting unstable charges too, 27 of 424 states fell by over 0.1 eV. This record's values include no such further random structures.", "To scale any error here, 0.1 eV is 11% of this crystal's gap in HSE06. The tests and other runs of ours that the methods' notes cite mostly used earlier builds of the programs."], "on r²SCAN": ["Aligned by the mean electrostatic potential, HSE06's valence-band top lies 0.23 eV below r²SCAN's, and its conduction-band bottom 0.12 eV above r²SCAN's, whose gap is 0.57 eV with the supercell's settings. Unless it is said below, a deep level stays put while those edges move, so its depth changes by that edge's shift.", "With r²SCAN, VASP also relaxed the states that are stable or nearly so in a larger supercell, of 96 atoms whose images lie 13.5 Å apart, and corrected them likewise. That changed their energies by −0.02 eV at +1 and −0.30 eV at 0. In that cell they and the perfect crystal were last relaxed with four k-points in place of one, which by itself changed their energies by up to 0.01 eV, except that a state with a trapped or a widely spread carrier kept one, and takes that change from a state without it. The results include those changes, while the structures are the first cell's. Any other charge takes the change of the nearest one that was repeated. Counting from the valence-band top, the first cell alone gave (+1/0) shallow, about 0.029 eV from the conduction-band bottom by a hydrogen-like model.", "The level (+1/0) is shallow: no deeper state of its electron was found by a search that began in PBEsol, and a hydrogen-like model with a calculated band mass of 0.33 free-electron masses binds it by roughly 0.029 eV.", "At a charge of +1, it has 6 Si at 2.60 to 2.86 Å and 4 Ge at 2.84 Å.", "These energies put the crystal 8 meV per atom above its competing phases of other formulas, which is within the functional's error, so it is taken as level with them, which narrows the chemical potentials' range or fixes them. From its element at 0 K, whatever else that would form, it costs 0.58 eV less.", "With the Fermi level at the valence-band top, the formation energy is 6.32 eV at a charge of −1. By these runs that charge is never stable, and in a larger cell the defect may not keep it.", "The chemical potentials rest on energies at 0 K in r²SCAN, by our DFT code, of the elements, the host and any competing phases, each relaxed within its symmetry and searched for lower magnetic states in small cells. Those phases were picked from lists of known and predicted crystals by earlier calculations and learned potentials' estimates, so one may have been missed. Unmeasured cells that seem to be only the host with a little of the guest weren't counted."], "on HSE06": ["Our DFT code then relaxed the perfect cell and three of the defect's structures in HSE06, on the same lattice. The perfect cell's atoms hardly moved. The valence-band top and the gap of 0.91 eV are HSE06's by our DFT code for the crystal's own cell, whose atoms were relaxed likewise, but on a k-mesh and with its symmetry kept. That narrowed the gap by 0.01 eV.", "At each structure's end our DFT code searched for a lower electronic state, with the net spin free. The atoms were held in that search, so it can miss a state that is lower only once they have moved. For the states that count it found none more than 0.03 eV lower.", "With r²SCAN, VASP also relaxed the states that are stable or nearly so in a larger supercell, of 96 atoms whose images lie 13.5 Å apart, and corrected them likewise. That changed their energies by −0.02 eV at +1 and −0.30 eV at 0. In that cell they and the perfect crystal were last relaxed with four k-points in place of one, which by itself changed their energies by up to 0.01 eV, except that a state with a trapped or a widely spread carrier kept one, and takes that change from a state without it. HSE06 wasn't run in that cell, and its energies at those charges are given the same changes. Any other charge takes the change of the nearest one that was repeated.", "As the Fermi level rises through the gap, the defect's charge goes from +1 to 0. (+1/0) is shallow: no deeper state of its electron was found, and a hydrogen-like model with a calculated band mass of 0.33 free-electron masses binds it by roughly 0.029 eV. No negative state was found to be stable in the gap.", "Counting from the valence-band top, the study from r²SCAN's energies, in HSE06's gap of 0.92 eV on r²SCAN's structure, has (+1/0) shallow, about 0.029 eV from the conduction-band bottom by a hydrogen-like model.", "At a charge of +1, it has 6 Si at 2.59 to 2.86 Å and 4 Ge at 2.85 Å.", "In HSE06 some of the charge is in a band at a charge of 0 and −1, so those are left out.", "The defect's own relaxation in HSE06 gained 0.00 eV at +1.", "These further numbers aren't settled. A state at a charge of 0 isn't counted, since some of the charge is in a band. If it is counted, then by HSE06's own states, at +1, 0 and −1, (+1/0) lies 0.09 eV below the conduction-band bottom. The energy of so spread an electron depends on the cell. At its one k-point, the perfect crystal's lowest empty level lies 0.60 eV above the conduction-band bottom, and the electron gains up to 0.13 eV by exchange with itself.", "A shallow level's depth isn't the hybrid's own, since the model takes the mass and permittivity that the study in r²SCAN used."], "on DD-RSH-CAM": ["Our DFT code then relaxed the perfect cell and three of the defect's structures in DD-RSH-CAM, on the same lattice. The perfect cell's atoms hardly moved. The valence-band top and the gap of 0.86 eV are DD-RSH-CAM's by our DFT code for the crystal's own cell, whose atoms were relaxed likewise, but on a k-mesh and with its symmetry kept. That narrowed the gap by 0.03 eV. DD-RSH-CAM's share of exact exchange falls from 100% at short range to 8% at long range, which is the inverse of the crystal's electronic permittivity, and is half way between at 0.4 Å.", "At each structure's end our DFT code searched for a lower electronic state, with the net spin free. The atoms were held in that search, so it can miss a state that is lower only once they have moved. For the states that count it found none more than 0.03 eV lower.", "With r²SCAN, VASP also relaxed the states that are stable or nearly so in a larger supercell, of 96 atoms whose images lie 13.5 Å apart, and corrected them likewise. That changed their energies by −0.02 eV at +1 and −0.30 eV at 0. In that cell they and the perfect crystal were last relaxed with four k-points in place of one, which by itself changed their energies by up to 0.01 eV, except that a state with a trapped or a widely spread carrier kept one, and takes that change from a state without it. DD-RSH-CAM wasn't run in that cell, and its energies at those charges are given the same changes. Any other charge takes the change of the nearest one that was repeated.", "As the Fermi level rises through the gap, the defect's charge goes from +1 to 0. (+1/0) is shallow: no deeper state of its electron was found, and a hydrogen-like model with a calculated band mass of 0.33 free-electron masses binds it by roughly 0.029 eV. No negative state was found to be stable in the gap.", "Counting from the valence-band top, the study from r²SCAN's energies, in HSE06's gap of 0.9 eV, has (+1/0) shallow, about 0.029 eV from the conduction-band bottom by a hydrogen-like model.", "At a charge of +1, it has 6 Si at 2.60 to 2.86 Å and 4 Ge at 2.84 Å.", "In DD-RSH-CAM some of the charge is in a band at a charge of 0 and −1, so those are left out.", "The defect's own relaxation in DD-RSH-CAM gained 0.00 eV at +1.", "These further numbers aren't settled. A state at a charge of 0 isn't counted, since some of the charge is in a band. If it is counted, then by DD-RSH-CAM's own states, at +1, 0 and −1, (+1/0) lies 0.13 eV below the conduction-band bottom. The energy of so spread an electron depends on the cell. At its one k-point, the perfect crystal's lowest empty level lies 0.57 eV above the conduction-band bottom, and the electron gains up to 0.16 eV by exchange with itself.", "A shallow level's depth isn't the hybrid's own, since the model takes the mass and permittivity that the study in r²SCAN used."]}, "run_times": ["HSE06 single point, with a search for lower states, in our DFT code (48 atoms): 65 s on 8 vCPUs (AMD EPYC).", "HSE06 relaxation, with a search for lower states, in our DFT code, 4 runs (48 to 49 atoms): 29 to 287 s each on 8 vCPUs (AMD EPYC, Intel Xeon).", "HSE06 band edges of the host in our DFT code (4 atoms): 4 s on 16 vCPUs (AMD EPYC).", "HSE06 relaxation of the host's own cell in our DFT code (4 atoms): 11 s on 8 vCPUs (Intel Xeon).", "HSE06 band edges of the host in our DFT code (4 atoms): 14 s on 8 vCPUs (Intel Xeon).", "DD-RSH-CAM single point, with a search for lower states, in our DFT code (48 atoms): 68 s on 8 vCPUs (AMD EPYC).", "DD-RSH-CAM relaxation, with a search for lower states, in our DFT code, 4 runs (48 to 49 atoms): 33 to 412 s each on 8 vCPUs (AMD EPYC, Intel Xeon).", "DD-RSH-CAM band edges of the host in our DFT code (4 atoms): 4 s on 16 vCPUs (AMD EPYC).", "DD-RSH-CAM relaxation of the host's own cell in our DFT code (4 atoms): 11 s on 8 vCPUs (AMD EPYC).", "DD-RSH-CAM band edges of the host in our DFT code (4 atoms): 12 s on 8 vCPUs (Intel Xeon).", "HSE06 single point of a reference in our DFT code (1 atoms): 9 s on 8 vCPUs (AMD EPYC).", "r²SCAN single point, with a search for lower states, in our DFT code, 2 runs (48 to 49 atoms): 25 to 76 s each on 8 vCPUs (AMD EPYC, Intel Xeon).", "r²SCAN single point of a reference in our DFT code (1 atoms): 6 s on 8 vCPUs (AMD EPYC)."]}